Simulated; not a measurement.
{"formula": "GdZnPO", "space_group": "R-3m", "property": "altermagnetism and spin splitting", "method": {"name": "r²SCAN", "program": "dft", "known_error": "Its classing of a given order agreed with a second analysis for all 137 antiferromagnets in our tests, so it is as sure as the calculated order and structure."}, "notes": ["These values belong to the calculated collinear order, which may well not be the real one, and another order would have others.", "The remaining notes are on the crystal's structure and ground state.", "The gap in r²SCAN is typically 20 to 30% too narrow, by our tests.", "r²SCAN can choose the wrong magnetic order, or give one to a crystal that really has none."], "caution": "The crystal's structure or ground state is in some doubt; see the notes after the results.", "values": {"is_altermagnet": false, "largest_spin_moment_within_a_sphere_μB": 6.85}, "structure": {"cell": {"a": 3.91, "c": 30.517}, "sites": [["Gd", "6c", 0, 0, 0.1196], ["Zn", "6c", 0, 0, 0.3037], ["P", "6c", 0, 0, 0.387], ["O", "6c", 0, 0, 0.1946]], "relaxed_in": "r²SCAN", "starting_structure": "a calculated one from the Materials Project"}, "ground_state": {"method": "r²SCAN", "program": "dft", "energy_above_hull_meV_per_atom": 0, "magnetic_order": "antiferromagnetic"}, "notes_on_the_results": {"notes": ["In the calculated order, spins are opposed in 2/3 of the Gd–Gd pairs at 3.65 Å and in 2/3 at 3.91 Å. The real crystal's pattern can be another.", "It isn't an altermagnet, since a translation takes one spin's atoms to the other's, which makes the two spins' bands the same at every k-point. None of the orders that were searched is one.", "The remaining notes are on the crystal's structure and ground state.", "Learned potentials relaxed some other structures of this formula and put them higher, and DFT didn't calculate them, so one may still be lower."]}}